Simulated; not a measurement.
{"formula": "V4Fe4Ir5", "space_group": "I4/m", "property": "magnetic ground state among collinear orders", "method": {"name": "r²SCAN", "program": "dft", "known_error": "On metals of V to Ni other than oxides and halides in our tests, it told rightly whether a magnet has a net moment or is an antiferromagnet in 82 of 96, made strong magnets' net moments 14% too large on average, and gave moments to 13 of 22 that have no magnetic order. Its competing phases and elements may have used any of our builds. Put on one zero, their energies agreed within 0.13 meV per atom in nine of ten, but about one magnetic run in fifty ended in another state."}, "notes": ["The moments are spins alone, and a site's is that within a sphere whose radius is about 0.4 of its atom's shortest bond.", "A label such as Ir1 counts that element's sites, in the structure's order.", "The values with spin–orbit coupling rest on a further run, with no atom moved and the spins started along c. All the others leave it out.", "Moments that are too large can reverse the polarisation's sign, as they do in iron.", "r²SCAN puts the magnetic metals Cr, Fe and Co too low in energy beside many of their compounds, so one that has been made can seem unstable, most of all where that element is among its competing phases.", "In our tests r²SCAN made most magnetic metals' net moments too large, a few by over half. A weak moment can be several times too large, and even a large one may not be real."], "caution": "Some of these results are doubtful; see the notes after them.", "structure": {"cell": {"a": 9.575, "c": 3.799}, "sites": [["V", "8h", 0.1356, 0.2358, 0], ["Fe", "8h", 0.083, 0.6092, 0], ["Ir", "2a", 0, 0, 0], ["Ir", "8h", 0.3039, 0.4435, 0]], "relaxed_in": "r²SCAN", "starting_structure": "a calculated one from the Alexandria database"}, "values": {"magnetic_order": "ferrimagnetic", "kind_of_order_is_decided_in_this_method": true, "net_moment_μB_per_formula_unit": 8.22, "magnetisation_T": 0.55, "site_moments_μB": {"V": -0.95, "Fe": 2.93, "Ir1": 0.18, "Ir2": 0.23}, "spin_polarisation_at_fermi_level_percent": -22, "with_spin_orbit": {"sizes_of_spin_moments_μB": {"V": 0.92, "Fe": 2.92, "Ir": 0.21}, "net_spin_moment_μB_per_formula_unit": 8.34}, "without_it_on_the_same_k_points": {"sizes_of_spin_moments_μB": {"V": 0.95, "Fe": 2.93, "Ir": 0.22}, "net_spin_moment_μB_per_formula_unit": 8.27}, "list_of_orders": [{"order": "parallel spins on Fe with V opposed", "energy_meV_per_magnetic_atom": 0}, {"order": "spins opposed in all of the Fe–V pairs at 2.57 Å, all at 2.58 Å and half at 2.85 Å", "energy_meV_per_magnetic_atom": 27}, {"order": "spins opposed in all of the Fe–V pairs at 2.57 Å, all at 2.58 Å and none at 2.85 Å (0.7 μB on V)", "energy_meV_per_magnetic_atom": 56}, {"order": "spins opposed in all of the Fe–V pairs at 2.57 Å, 3/4 at 2.58 Å and half at 2.85 Å (0.4 to 0.9 μB on V)", "energy_meV_per_magnetic_atom": 62}]}, "ground_state": {"method": "r²SCAN", "program": "dft", "energy_above_hull_meV_per_atom": 115}, "notes_on_the_results": {"notes": ["By their coarse meshes of k-points, the list's energies can be several meV off.", "The polarisation is averaged over about 0.1 eV, and is negative since it favours the minority spin.", "The search of magnetic orders also led to another form, with space group C2/m and 13.40 Å³ per atom, which is 4 meV per atom lower. That form is ferrimagnetic, with moments of up to 2.96 μB within atomic spheres.", "Spins are opposed in all of the Fe–V pairs at 2.57 Å and in all at 2.58 Å.", "This is the lowest state, but for one that is told of below, found from 12 collinear starts. The list's distances and energies, per V or Fe atom, are from rougher runs with fewer k-points, on the structure relaxed from parallel spins. With the two compared states relaxed and with the full k-points, the best other state whose large spins aren't parallel lies 12.8 meV per V or Fe atom higher. The list leaves out further states, from +75 up.", "The best other state, which lay at +27 meV per V or Fe atom in the rougher runs, has relaxed into a structure that differs from the ground state's by a strain of up to 4.8% and shifts of up to 0.12 Å. A start with parallel spins that is relaxed from there ends in another form, 4 meV per atom below the one whose results are given here. So the difference between the orders holds a change of structure, and isn't only a coupling of the spins."]}}